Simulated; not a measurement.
{"formula": "YSc2Ni", "space_group": "Pnma", "property": "a calculation that gave no result", "of": {"calculation": "magnetocrystalline anisotropy", "settings": {"functional": "r2SCAN", "self-consistent": false}}, "method": {"name": "magnetocrystalline anisotropy, for the crystal as relaxed in r²SCAN", "program": "dft"}, "caution": "The crystal's structure or ground state is in some doubt; see the notes after the results.", "structure": {"cell": {"a": 6.498, "b": 9.365, "c": 5.927}, "sites": [["Y", "4c", 0.0291, 0.25, 0.13], ["Sc", "8d", 0.1705, 0.0638, 0.6779], ["Ni", "4c", 0.3925, 0.25, 0.9175]], "relaxed_in": "r²SCAN", "starting_structure": "a calculated one from the Alexandria database"}, "ground_state": {"method": "r²SCAN", "program": "dft", "energy_above_hull_meV_per_atom": 23, "magnetic_order": "ferromagnetic", "kind_of_order_is_decided_in_this_method": false}, "notes_on_the_results": {"notes": ["The anisotropy is not settled, since the spins' response to spin–orbit coupling could not be solved.", "The remaining notes are on the crystal's structure and ground state.", "The magnetic order is undecided, since a rougher run with opposed spins, which are slight within the atomic spheres, ended near or below parallel spins and wasn't followed up. DFT often gives a metal weak moments that the real one lacks, so this one's may not be real."]}, "run_times": {"this_calculation": ["r²SCAN single point with force-theorem magnetic anisotropy, stopped by an error (16 atoms, 120 k-points, spin-polarised): 95 s on 16 vCPUs (AMD EPYC)."]}}